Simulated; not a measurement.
{"formula": "Mn2VF8", "space_group": "I-42m", "property": "effective masses", "method": {"name": "r²SCAN+U without spin–orbit coupling or phonons, as the bare bands' conductivity masses, averaged over each edge's carriers at 300 K", "program": "The DFT code and BoltzTraP2 26.3.1"}, "notes": ["A carrier's mass is the harmonic mean over directions.", "The distance to the next band is the least at one k-point, among the states within 0.1 eV of the edge.", "A density-of-states mass is that of one band with both spins which would hold as many carriers.", "The moments are held in their order, which a real crystal may have lost at 300 K. Another order, even of nearly the same energy, can halve or double a heavy mass.", "Values are capped at 50 mₑ. A heavier mass is only rough, and the interpolation's noise can make it far too light.", "These masses can depend strongly on the U, and with the same U two codes differed by a quarter in one of our tests. Real carriers in such a crystal may hop as small polarons, which are left out.", "Coordinates of k are in the reciprocal axes of the conventional cell.", "The remaining notes are on the crystal's structure and ground state.", "In our tests on five chlorides and bromides, the gap in r²SCAN with a U was up to 1.5 eV too narrow. We have tested no fluoride, whose gap may be several eV too narrow.", "r²SCAN+U can choose the wrong magnetic order, or give one to a crystal that really has none."], "caution": "Some of these results are doubtful; see the notes after them.", "structure": {"cell": {"a": 4.825, "c": 10.587}, "sites": [["Mn", "4e", 0, 0, 0.3263], ["V", "2a", 0, 0, 0], ["F", "8i", 0.1846, 0.1846, 0.1675], ["F", "8i", 0.2412, 0.2412, 0.4421]], "relaxed_in": "r²SCAN+U (U = 1.7 eV on Mn and 1 eV on V)", "starting_structure": "a calculated one from the Open Quantum Materials Database"}, "values": {"electron_mass_mₑ": 4.4, "electron_masses_by_direction_mₑ": {"in the ab plane": 3.0, "along c": "over 50"}, "electron_density_of_states_mass_mₑ": 5.0, "effective_density_of_conduction_states_at_300_K_per_cm3": 2.8e+20, "conduction_bottom_at": "zone-boundary point k = (0.5, 0.5, 0)", "distance_to_the_next_conduction_band_of_its_spin_eV": 0.74, "distance_to_the_conduction_bottom_of_the_other_spin_eV": 1.57, "hole_mass_mₑ": 3.4, "hole_masses_by_direction_mₑ": {"in the ab plane": 2.6, "along c": 9.3}, "hole_density_of_states_mass_mₑ": 5.8, "effective_density_of_valence_states_at_300_K_per_cm3": 3.5e+20, "valence_top_at": "near k = (0.35, 0, 1)", "distance_to_the_next_valence_band_of_its_spin_eV": 0.11, "distance_to_the_valence_top_of_the_other_spin_eV": 2.5}, "ground_state": {"method": "r²SCAN+U", "program": "dft", "energy_above_hull_meV_per_atom": 86, "magnetic_order": "ferromagnetic"}, "notes_on_the_results": {"notes": ["Electrons, whose edge lies at the zone-boundary point k = (0.5, 0.5, 0): 3.01 mₑ in the ab plane and 63 along c, with a harmonic mean of 4.41. Their density-of-states mass, that of one band with both spins which would hold as many carriers as all their valleys do, is 5.04 mₑ. At the edge's own wavevector, the next band of its spin lies 0.87 eV higher. Among the states within 0.1 eV of the edge, that vertical distance falls to about 0.74 eV. The other spin's edge lies about 1.57 eV higher.", "The gap of these bands, 0.77 eV, is well under HSE06's, 1.79, but HSE06 can overstate the gaps of such compounds, so either may be the nearer.", "The remaining notes are on the crystal's structure and ground state.", "The crystal's relaxation began in space group I-4 with 11 atoms in the primitive cell, and ended within 0.03 Å of the higher symmetry of space group I-42m."], "on_the_method": {"known_error": "We have no test on magnets or on bands as narrow as its electrons' and holes', whose masses depend strongly on the functional and the U, and whose real carriers often hop as small polarons."}}, "run_times": {"this_property": ["r²SCAN+U single point with band energies, 5 runs (11 atoms, 392 k-points, spin-polarised): from 18 s (bands at 67 k-points) to 42 s (bands at 320 k-points) on 16 vCPUs (AMD EPYC), summing to 2.3 min.", "BoltzTraP2, band interpolation and Boltzmann transport (11 atoms, 5 bands, 487 irreducible k-points): 7 s on 4 vCPUs (AMD EPYC).", "Together these used 38 vCPU-minutes."]}}